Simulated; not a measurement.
{"formula": "CuMn5Te8", "space_group": "F-43m", "property": "magnetocrystalline anisotropy and orbital moments", "method": {"name": "r²SCAN with spin–orbit coupling, by second variation with a local stand-in for r²SCAN's exchange–correlation kernel in the spins' response", "program": "dft", "known_error": "We haven't tested its orbital moments against measurements."}, "notes": ["Orbital moments are means over a site's atoms, within atomic spheres, in second variation, and positive where parallel to the atom's spin.", "The finest k-mesh has 125 points, with 202 empty bands and a smearing of 0.1 eV.", "An element's sites are numbered as they come in the structure.", "The remaining notes are on the crystal's structure and ground state.", "r²SCAN+rVV10 can give a metal moments that are too large, or that the real one lacks, and can choose the wrong order.", "r²SCAN's large moments on Mn made several metals' volumes over 5% too large in our tests."], "caution": "The crystal's structure or ground state is in some doubt; see the notes after the results.", "values": {"anisotropy_constant_MJ_per_m3": null, "spin_magnetisation_T": 0.63, "orbital_moments_μB": {"spins along a": {"Mn1": 0.033, "Mn2": 0.037, "Te1": 0.024, "Te2": 0.022}}}, "structure": {"cell": {"a": 11.418}, "sites": [["Cu", "4a", 0, 0, 0], ["Mn", "4c", 0.25, 0.25, 0.25], ["Mn", "16e", 0.628, 0.628, 0.628], ["Te", "16e", 0.3836, 0.3836, 0.3836], ["Te", "16e", 0.8703, 0.8703, 0.8703]], "relaxed_in": "r²SCAN+rVV10", "starting_structure": "a calculated one from the Alexandria database"}, "ground_state": {"method": "r²SCAN+rVV10", "program": "dft", "energy_above_hull_meV_per_atom": 27, "magnetic_order": "ferromagnetic"}, "notes_on_the_results": {"notes": ["Spin–orbit coupling is added to the collinear state by second variation. In r²SCAN the spin moments within atomic spheres are Cu −0.11, Mn1 4.20, Mn2 4.06, Te1 −0.11, Te2 −0.12 μB.", "The crystal and its order are cubic, so to second order in the coupling no direction is favoured. The fourth-order constant that is left isn't calculated. In a metal it is usually some hundredths of a MJ/m³, but can be much more where an atom has a large orbital moment.", "The remaining notes are on the crystal's structure and ground state.", "The Mn ions lie on a symmetry axis and, by a rough count from the net moment, may have their d level partly filled, and no run started from a Jahn–Teller distortion that alternates from ion to ion. So r²SCAN+rVV10 could have missed a gap that needs such a distortion, or an order of the orbitals or charges."]}, "run_times": {"this_property": ["r²SCAN single point with force-theorem magnetic anisotropy (14 atoms, 5×5×5 k-mesh, spin-polarised): 73 s on 16 vCPUs (AMD EPYC)."]}}